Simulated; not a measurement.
{"formula": "Ca5Ge2Si", "space_group": "I4/mcm", "property": "relaxed structure and formation energy", "method": {"name": "r²SCAN", "program": "dft", "known_error": "On alloys and other crystals with few anions or none in our tests, it missed measured formation enthalpies by 0.05 eV per atom and volumes by 1.5% on average. Its competing phases and elements may have used any of our builds. Put on one zero, their energies agreed within 0.13 meV per atom in nine of ten, but about one magnetic run in fifty ended in another state."}, "notes": ["A learned potential took the relaxation's first steps, and DFT finished it. No distortion of lower symmetry was looked for, except any that an order of spins or orbitals brings, so the crystal may be unstable against one.", "The hull is built from a list of measured and predicted phases of these elements, in the same method. Most of those were relaxed by a learned potential and then loosely by DFT, which in a few left the potential's cell as it was.", "A label such as Ca1 counts that element's sites, in the structure's order.", "The formation energy is relative to fcc Ca, diamond Ge and diamond Si.", "Our list of phases has no other structure of this formula, so none was compared."], "caution": "Some of these results are doubtful; see the notes after them.", "values": {"formation_energy_eV_per_atom": -0.661, "energy_above_hull_meV_per_atom": 33, "cohesive_energy_eV_per_atom": 3.52, "band_gap_eV": 0.0, "states_at_fermi_level_per_eV_per_atom": 0.21, "unenhanced_sommerfeld_coefficient_mJ_per_K2_per_mol_of_atoms": 0.51, "density_g_per_cm3": 2.85, "volume_Å3_per_atom": 27.25, "magnetic_order": "none", "dimensions_of_bonding": 3, "is_polar": false, "nearest_neighbours_Å": {"Ge–Ge": 2.55, "Ca–Ge": 3.02, "Ca–Si": 3.26}, "neighbours": {"Ca1": "4 Ge at 3.08 Å, 8 Ca at 3.49 Å and 2 Si at 3.69 Å", "Ca2": "3 Ge (1 at 3.02 and 2 at 3.11 Å), 2 Si at 3.26 Å and 9 Ca at 3.49 to 4.11 Å", "Ge": "1 Ge at 2.55 Å and 8 Ca (2 at 3.02, 2 at 3.08 and 4 at 3.11 Å)", "Si": "10 Ca (8 at 3.26 and 2 at 3.69 Å)"}, "lowest_mixture_of_other_formulas": [{"formula": "Ca2Ge", "space_group": "Pnma", "share_of_atoms": 0.75, "formation_energy_eV_per_atom": -0.723, "structure_is_from": "the Materials Project"}, {"formula": "CaSi", "space_group": "Cmcm", "share_of_atoms": 0.25, "formation_energy_eV_per_atom": -0.609, "structure_is_from": "the Materials Project"}], "energy_above_that_mixture_meV_per_atom": 33}, "structure": {"cell": {"a": 7.688, "c": 14.752}, "sites": [["Ca", "4c", 0, 0, 0], ["Ca", "16l", 0.1797, 0.6797, 0.1394], ["Ge", "8h", 0.3827, 0.8827, 0], ["Si", "4a", 0, 0, 0.25]], "relaxed_in": "r²SCAN", "before_relaxation": {"source": "a calculated one from the Alexandria database", "space_group": "I4/mcm", "cell": {"a": 7.701, "c": 14.798}, "sites": [["Ca", "4c", 0, 0, 0], ["Ca", "16l", 0.1783, 0.6783, 0.1412], ["Ge", "8h", 0.3818, 0.8818, 0], ["Si", "4a", 0, 0, 0.25]]}}, "notes_on_the_results": {"notes": ["The states at the Fermi level are averaged over about 0.1 eV. Its bands overlap so little that this average may be what gives it most of them, so they and the Sommerfeld coefficient are only rough.", "The relaxed crystal is itself among the listed phases, one from Alexandria.", "No moments survive from a start with parallel spins.", "It has no gap, as the valence and conduction bands overlap, by at least 0.16 eV."]}, "run_times": {"relaxation_and_ground_state": ["The learned potential PET-MAD, first guess at the structure, which DFT may not use (16 atoms): 10 s on 4 vCPUs (AMD EPYC).", "r²SCAN single point, 4 runs (16 atoms): from 17 s (75 k-points, light settings) to 42 s (3×3×3 k-mesh, spin-polarised) on 4 vCPUs (Intel Xeon), summing to 2.0 min.", "r²SCAN relaxation (16 atoms, 5×5×5 k-mesh, 5 steps): 12 s on 16 vCPUs (AMD EPYC).", "r²SCAN single point with band energies, 3 runs (16 atoms, 5×5×5 k-mesh): from 7 s (bands at 16 k-points) to 20 s (bands at 199 k-points) on 16 vCPUs (AMD EPYC), summing to 40 s.", "Together these used 22 vCPU-minutes."]}}